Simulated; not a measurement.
{"formula": "CaGa2Te4", "space_group": "Cccm", "property": "relaxed structure and formation energy", "method": {"name": "r²SCAN+rVV10", "program": "dft", "known_error": "On compounds with a large volume per atom in our tests, it missed measured formation enthalpies by 0.06 eV per atom and volumes by 1.7% on average. Its competing phases and elements may have used any of our builds. Put on one zero, their energies agreed within 0.13 meV per atom in nine of ten, but about one magnetic run in fifty ended in another state."}, "notes": ["A learned potential took the relaxation's first steps, and DFT finished it. No distortion of lower symmetry was looked for, except any that an order of spins or orbitals brings, so the crystal may be unstable against one.", "The values with spin–orbit coupling rest on a further run, with no atom moved. All the others leave it out.", "The hull is built from a list of measured and predicted phases of these elements, in the same method. Most of those were relaxed by a learned potential and then loosely by DFT, which in a few left the potential's cell as it was.", "A label such as Te1 counts that element's sites, in the structure's order.", "The formation energy is relative to fcc Ca, α-Ga and trigonal Te.", "Without spin–orbit coupling, a narrow gap in r²SCAN+rVV10 of a compound of Sb, Te, Hg or Tl can be too wide as well as too narrow."], "caution": "Some of these results are doubtful; see the notes after them.", "values": {"formation_energy_eV_per_atom": -0.803, "energy_above_hull_meV_per_atom": 22, "cohesive_energy_eV_per_atom": 3.42, "band_gap_eV": 0.53, "gap_is_direct": false, "least_direct_gap_eV": 0.75, "density_g_per_cm3": 5.26, "volume_Å3_per_atom": 31.09, "magnetic_order": "none", "formation_energy_with_spin_orbit_eV_per_atom": -0.795, "band_gap_with_spin_orbit_eV": 0.44, "least_direct_gap_with_spin_orbit_eV": 0.71, "dimensions_of_bonding": 3, "is_polar": false, "nearest_neighbours_Å": {"Ga–Te": 2.62, "Ca–Te": 3.35}, "neighbours": {"Ca": "8 Te (4 at 3.35 and 4 at 3.40 Å)", "Ga": "4 Te (1 at 2.62, 2 at 2.63 and 1 at 2.66 Å) [GaTe₄ tetrahedron, angles 100 to 118°]", "Te1": "2 Ga at 2.63 Å (79° apart) and 2 Ca at 3.40 Å", "Te2": "2 Ga at 2.62 and 2.66 Å (80° apart) and 2 Ca at 3.35 Å"}, "shortest_distances_of_other_pairs_Å": {"Ga–Ga": 3.34}, "lowest_mixture_of_other_formulas": [{"formula": "CaGa6Te10", "space_group": "C2", "share_of_atoms": 0.809, "formation_energy_eV_per_atom": -0.566, "structure_is_from": "the Materials Project"}, {"formula": "CaTe", "space_group": "Fm-3m", "share_of_atoms": 0.191, "formation_energy_eV_per_atom": -1.927, "structure_is_from": "the Materials Project"}], "energy_above_that_mixture_meV_per_atom": 22}, "structure": {"cell": {"a": 6.717, "b": 11.368, "c": 11.401}, "sites": [["Ca", "4a", 0, 0, 0.25], ["Ga", "8l", 0.0018, 0.2611, 0], ["Te", "8k", 0.25, 0.25, 0.1786], ["Te", "8l", 0.2323, 0.9277, 0]], "relaxed_in": "r²SCAN+rVV10", "before_relaxation": {"source": "a calculated one, made by putting other elements into a structure from the Materials Project or the Crystallography Open Database and relaxing it with the learned potential PET-OMat", "space_group": "Cccm", "cell": {"a": 6.773, "b": 11.538, "c": 11.552}, "sites": [["Ca", "4a", 0, 0, 0.25], ["Ga", "8l", 0.0023, 0.2621, 0], ["Te", "8k", 0.25, 0.25, 0.1795], ["Te", "8l", 0.2296, 0.928, 0]]}}, "notes_on_the_results": {"notes": ["With a gap as narrow as this crystal's, r²SCAN+rVV10 can put the wrong valley lowest, as it does in Ge.", "Through its 8 Te, Ca shares edges with 2 Ca and 4 Ga, and corners with 4 Ca and 8 Ga. Through its 4 Te, Ga shares edges with 2 Ca and 2 Ga, and corners with 4 Ca.", "Another structure of this formula, one built by analogy with a form of BaGa₂Te₄, in space group I422, lies 18 meV per atom above the crystal.", "The relaxed crystal is itself among the listed phases, one built by analogy with a form of SrGa₂Te₄.", "No moments survive from a start with parallel spins.", "The band gap is indirect, from the zone-boundary point k = (0, 0, 0.5) to the zone-boundary point k = (0, 1, 0). The least direct gap lies at the zone-boundary point k = (0, 1, 0). Here k is in the reciprocal axes of the conventional cell."]}, "run_times": {"relaxation_and_ground_state": ["The learned potential PET-MAD, first guess at the structure, which DFT may not use (14 atoms): 9 s on 4 vCPUs (Intel Xeon).", "r²SCAN+rVV10 single point, 3 runs (14 atoms): from 15 s (32 k-points) to 73 s (108 k-points) on 4 vCPUs, summing to 1.8 min.", "r²SCAN+rVV10 relaxation (14 atoms, 48 k-points, 5 steps): 18 s on 4 vCPUs (AMD EPYC).", "r²SCAN+rVV10 single point with band energies, 2 runs (14 atoms, 48 k-points): 16 s (bands at 16 k-points) and 29 s (bands at 56 k-points) on 4 vCPUs (Intel Xeon 6975P-C).", "r²SCAN+rVV10+SOC single point with band energies (14 atoms, 32 k-points, bands at 11 k-points): 3 s on one H100 GPU.", "Together these used 12 vCPU-minutes and 3 s of an H100."]}}